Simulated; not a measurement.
{"series": "On amorphous AlOF, a reagent hands one Br to one Al atom, and leaves with one of the surface's halogen atoms", "what_changes": "the reagent", "about": "These values are gathered from the members' own records, and the series may have further members that aren't given here. A pair of members is compared in the methods that have both. The methods disagree on it if two put it in opposite orders, each by more than any stated margin, and it's otherwise too close to tell if one is within that margin. Signs are counted likewise. A percentage is null where the mean size is within the margin. Agreement between methods doesn't show that they're right.", "quantities": [{"quantity": "the barrier from the lowest earlier minimum on the surface to the saddle, in eV", "methods_and_checks": ["A model of a step in thermal atomic layer etching. Materials and reagents are varied systematically, so this pair needn't be a known or workable etch. A star marks what is bound to the surface. Each gas is the one written molecule, though some would condense or form dimers, as those of Al and Ga do strongly. Plane-wave PAW DFT on slabs in the DFT code, with no zero-point terms. A learned potential proposed the structures, r²SCAN+rVV10 converged them, and any other method is a single point on those. This sort missed our check against the temperatures at which chlorosilanes begin to exchange Cl for F on fluoride powders, which tests only an order. Over 14 cases, the path's highest point over the free reagent in r²SCAN+rVV10 put 16 of 22 like pairs (73%) in the measured order, where the mark was 75% and chance gives 50%. No other reagent or sort of surface was tested. Si(CH₃)₄, which doesn't react, lay above SiCl₄ on 5 of the 5 fluorides that have both values, where the mark was 5 of 6. No single step's measured barrier was found. RPBE has no dispersion term, so can put a state that dispersion binds, as it does a large adsorbed molecule, far too high. The methods' agreement is therefore also counted without it. A search with twice the effort and another seed led DFT to a highest saddle or a product over 0.1 eV lower in 8 of 28 repeated cases (by up to 1.19 eV), and to another sort of outcome in 3. On bare oxides alone, it found a lower one in 4 of 7. "], "members": [{"member": "BBr₃", "note": "No reliable value was found."}, {"member": "HBr", "note": "F* + HBr → Br* + HF. H goes to a bridging F of the same Al atom. In r²SCAN+rVV10 this path's own products lie 0.2 eV above the saddle. No path was converged up to one of its minima, so a higher saddle may lie there. Its starting surface lies 0.2 eV above its lowest form. Its own record lists a doubt. It counts from the gas bound at another site.", "r²SCAN+rVV10": 0.81, "HSE06-D3(BJ)": 0.79, "rev-vdW-DF2": 0.73, "RPBE": 0.63, "ωB97M-V": 0.77}, {"member": "SiBr₄", "note": "F* + SiBr₄ → Br* + SiFBr₃. Si goes to a bridging F of the same Al atom. Its starting surface lies 0.2 eV above its lowest form. Its own record lists a doubt. It counts from the gas bound at another site.", "r²SCAN+rVV10": 1.08, "HSE06-D3(BJ)": 1.04, "rev-vdW-DF2": 1.14, "RPBE": 1.85, "ωB97M-V": 1.1}], "agreement": {"margin": 0.03, "all methods but RPBE": {"on_each_member's_sign": {"agree": 2, "disagree": 0}, "on_each_pair's_order": {"agree": 1, "disagree": 0}}, "all methods": {"on_each_member's_sign": {"agree": 2, "disagree": 0}, "on_each_pair's_order": {"agree": 1, "disagree": 0}}, "HSE06-D3(BJ) against r²SCAN+rVV10": {"on_each_member's_sign": {"agree": 2, "disagree": 0}, "on_each_pair's_order": {"agree": 1, "disagree": 0}, "mean_difference": -0.03, "mean_absolute_difference_as_percent_of_the_mean_size": 3.2, "mean_absolute_difference_in_changes_between_members_as_percent_of_their_mean_size": 7.4}, "rev-vdW-DF2 against r²SCAN+rVV10": {"on_each_member's_sign": {"agree": 2, "disagree": 0}, "on_each_pair's_order": {"agree": 1, "disagree": 0}, "mean_difference": -0.01, "mean_absolute_difference_as_percent_of_the_mean_size": 7.4, "mean_absolute_difference_in_changes_between_members_as_percent_of_their_mean_size": 51.9}, "ωB97M-V against r²SCAN+rVV10": {"on_each_member's_sign": {"agree": 2, "disagree": 0}, "on_each_pair's_order": {"agree": 1, "disagree": 0}, "mean_difference": -0.01, "mean_absolute_difference_as_percent_of_the_mean_size": 3.2, "mean_absolute_difference_in_changes_between_members_as_percent_of_their_mean_size": 22.2}, "RPBE against r²SCAN+rVV10": {"on_each_member's_sign": {"agree": 2, "disagree": 0}, "on_each_pair's_order": {"agree": 1, "disagree": 0}, "mean_difference": 0.295, "mean_absolute_difference_as_percent_of_the_mean_size": 50.3, "mean_absolute_difference_in_changes_between_members_as_percent_of_their_mean_size": 351.9}}}, {"quantity": "the largest rise on the whole way from the reactants to the products, any desorption included, in eV", "methods_and_checks": ["A model of a step in thermal atomic layer etching. Materials and reagents are varied systematically, so this pair needn't be a known or workable etch. A star marks what is bound to the surface. Each gas is the one written molecule, though some would condense or form dimers, as those of Al and Ga do strongly. Plane-wave PAW DFT on slabs in the DFT code, with no zero-point terms. A learned potential proposed the structures, r²SCAN+rVV10 converged them, and any other method is a single point on those. This sort missed our check against the temperatures at which chlorosilanes begin to exchange Cl for F on fluoride powders, which tests only an order. Over 14 cases, the path's highest point over the free reagent in r²SCAN+rVV10 put 16 of 22 like pairs (73%) in the measured order, where the mark was 75% and chance gives 50%. No other reagent or sort of surface was tested. Si(CH₃)₄, which doesn't react, lay above SiCl₄ on 5 of the 5 fluorides that have both values, where the mark was 5 of 6. No single step's measured barrier was found. RPBE has no dispersion term, so can put a state that dispersion binds, as it does a large adsorbed molecule, far too high. The methods' agreement is therefore also counted without it. A search with twice the effort and another seed led DFT to a highest saddle or a product over 0.1 eV lower in 8 of 28 repeated cases (by up to 1.19 eV), and to another sort of outcome in 3. On bare oxides alone, it found a lower one in 4 of 7. "], "members": [{"member": "BBr₃", "note": "F* + BBr₃ → Br* + BFBr₂. B goes to a bridging F of the same Al atom. The barrier counts from a state in which one of the gas's ligands is also bonded to another metal atom than the reacting one, and so includes its release from there. No path was converged up to one of its minima, so a higher saddle may lie there. Its starting surface lies 0.2 eV above its lowest form. Its own record lists a doubt. It counts from the gas bound at another site. ", "r²SCAN+rVV10": 0.95, "HSE06-D3(BJ)": 0.98, "rev-vdW-DF2": 0.9, "RPBE": 1.03, "ωB97M-V": 0.92}, {"member": "HBr", "note": "F* + HBr → Br* + HF. H goes to a bridging F of the same Al atom. In r²SCAN+rVV10 this path's own products lie 0.2 eV above the saddle. No path was converged up to one of its minima, so a higher saddle may lie there. Its rise runs up to a product that has a lower form."}, {"member": "SiBr₄", "note": "F* + SiBr₄ → Br* + SiFBr₃. Si goes to a bridging F of the same Al atom. Its starting surface lies 0.2 eV above its lowest form. Its own record lists a doubt. It counts from the gas bound at another site.", "r²SCAN+rVV10": 1.08, "HSE06-D3(BJ)": 1.04, "rev-vdW-DF2": 1.14, "RPBE": 1.96, "ωB97M-V": 1.1}], "agreement": {"margin": 0.03, "all methods but RPBE": {"on_each_member's_sign": {"agree": 2, "disagree": 0}, "on_each_pair's_order": {"agree": 1, "disagree": 0}}, "all methods": {"on_each_member's_sign": {"agree": 2, "disagree": 0}, "on_each_pair's_order": {"agree": 1, "disagree": 0}}, "HSE06-D3(BJ) against r²SCAN+rVV10": {"on_each_member's_sign": {"agree": 2, "disagree": 0}, "on_each_pair's_order": {"agree": 1, "disagree": 0}, "mean_difference": -0.005, "mean_absolute_difference_as_percent_of_the_mean_size": 3.4, "mean_absolute_difference_in_changes_between_members_as_percent_of_their_mean_size": 53.8}, "rev-vdW-DF2 against r²SCAN+rVV10": {"on_each_member's_sign": {"agree": 2, "disagree": 0}, "on_each_pair's_order": {"agree": 1, "disagree": 0}, "mean_difference": 0.005, "mean_absolute_difference_as_percent_of_the_mean_size": 5.4, "mean_absolute_difference_in_changes_between_members_as_percent_of_their_mean_size": 84.6}, "ωB97M-V against r²SCAN+rVV10": {"on_each_member's_sign": {"agree": 2, "disagree": 0}, "on_each_pair's_order": {"agree": 1, "disagree": 0}, "mean_difference": -0.005, "mean_absolute_difference_as_percent_of_the_mean_size": 2.5, "mean_absolute_difference_in_changes_between_members_as_percent_of_their_mean_size": 38.5}, "RPBE against r²SCAN+rVV10": {"on_each_member's_sign": {"agree": 2, "disagree": 0}, "on_each_pair's_order": {"agree": 1, "disagree": 0}, "mean_difference": 0.48, "mean_absolute_difference_as_percent_of_the_mean_size": 47.3, "mean_absolute_difference_in_changes_between_members_as_percent_of_their_mean_size": 615.4}}}, {"quantity": "the saddle's energy from the gas, in eV", "methods_and_checks": ["A model of a step in thermal atomic layer etching. Materials and reagents are varied systematically, so this pair needn't be a known or workable etch. A star marks what is bound to the surface. Each gas is the one written molecule, though some would condense or form dimers, as those of Al and Ga do strongly. Plane-wave PAW DFT on slabs in the DFT code, with no zero-point terms. A learned potential proposed the structures, r²SCAN+rVV10 converged them, and any other method is a single point on those. This sort missed our check against the temperatures at which chlorosilanes begin to exchange Cl for F on fluoride powders, which tests only an order. Over 14 cases, the path's highest point over the free reagent in r²SCAN+rVV10 put 16 of 22 like pairs (73%) in the measured order, where the mark was 75% and chance gives 50%. No other reagent or sort of surface was tested. Si(CH₃)₄, which doesn't react, lay above SiCl₄ on 5 of the 5 fluorides that have both values, where the mark was 5 of 6. No single step's measured barrier was found. RPBE has no dispersion term, so can put a state that dispersion binds, as it does a large adsorbed molecule, far too high. The methods' agreement is therefore also counted without it. A search with twice the effort and another seed led DFT to a highest saddle or a product over 0.1 eV lower in 8 of 28 repeated cases (by up to 1.19 eV), and to another sort of outcome in 3. On bare oxides alone, it found a lower one in 4 of 7. "], "members": [{"member": "BBr₃", "note": "F* + BBr₃ → Br* + BFBr₂. B goes to a bridging F of the same Al atom. The barrier counts from a state in which one of the gas's ligands is also bonded to another metal atom than the reacting one, and so includes its release from there. No path was converged up to one of its minima, so a higher saddle may lie there. Its starting surface lies 0.2 eV above its lowest form. Its own record lists a doubt.", "r²SCAN+rVV10": -0.19, "HSE06-D3(BJ)": -0.26, "rev-vdW-DF2": -0.02, "RPBE": 1.03, "ωB97M-V": -0.27}, {"member": "HBr", "note": "F* + HBr → Br* + HF. H goes to a bridging F of the same Al atom. In r²SCAN+rVV10 this path's own products lie 0.2 eV above the saddle. No path was converged up to one of its minima, so a higher saddle may lie there. Its starting surface lies 0.2 eV above its lowest form. Its own record lists a doubt.", "r²SCAN+rVV10": 0.17, "HSE06-D3(BJ)": 0.18, "rev-vdW-DF2": 0.27, "RPBE": 0.82, "ωB97M-V": 0.23}, {"member": "SiBr₄", "note": "F* + SiBr₄ → Br* + SiFBr₃. Si goes to a bridging F of the same Al atom. Its starting surface lies 0.2 eV above its lowest form. Its own record lists a doubt.", "r²SCAN+rVV10": 0.42, "HSE06-D3(BJ)": 0.27, "rev-vdW-DF2": 0.58, "RPBE": 1.96, "ωB97M-V": 0.42}], "agreement": {"margin": 0.03, "all methods but RPBE": {"on_each_member's_sign": {"agree": 2, "disagree": 0, "too_close_to_tell": 1}, "on_each_pair's_order": {"agree": 3, "disagree": 0}}, "all methods": {"on_each_member's_sign": {"agree": 2, "disagree": 1}, "on_each_pair's_order": {"agree": 2, "disagree": 1}}, "HSE06-D3(BJ) against r²SCAN+rVV10": {"on_each_member's_sign": {"agree": 3, "disagree": 0}, "on_each_pair's_order": {"agree": 3, "disagree": 0}, "mean_difference": -0.07, "mean_absolute_difference_as_percent_of_the_mean_size": 29.5, "mean_absolute_difference_in_changes_between_members_as_percent_of_their_mean_size": 26.2}, "rev-vdW-DF2 against r²SCAN+rVV10": {"on_each_member's_sign": {"agree": 2, "disagree": 0, "too_close_to_tell": 1}, "on_each_pair's_order": {"agree": 3, "disagree": 0}, "mean_difference": 0.143, "mean_absolute_difference_as_percent_of_the_mean_size": 55.1, "mean_absolute_difference_in_changes_between_members_as_percent_of_their_mean_size": 11.5}, "ωB97M-V against r²SCAN+rVV10": {"on_each_member's_sign": {"agree": 3, "disagree": 0}, "on_each_pair's_order": {"agree": 3, "disagree": 0}, "mean_difference": -0.00667, "mean_absolute_difference_as_percent_of_the_mean_size": 17.9, "mean_absolute_difference_in_changes_between_members_as_percent_of_their_mean_size": 23.0}, "RPBE against r²SCAN+rVV10": {"on_each_member's_sign": {"agree": 2, "disagree": 1}, "on_each_pair's_order": {"agree": 2, "disagree": 1}, "mean_difference": 1.14, "mean_absolute_difference_as_percent_of_the_mean_size": 437.2, "mean_absolute_difference_in_changes_between_members_as_percent_of_their_mean_size": 145.9}}}, {"quantity": "the adsorption energy, in eV", "methods_and_checks": ["A model of a step in thermal atomic layer etching. Materials and reagents are varied systematically, so this pair needn't be a known or workable etch. A star marks what is bound to the surface. Each gas is the one written molecule, though some would condense or form dimers, as those of Al and Ga do strongly. Plane-wave PAW DFT on slabs in the DFT code, with no zero-point terms. A learned potential proposed the structures, r²SCAN+rVV10 converged them, and any other method is a single point on those. This sort missed our check against the temperatures at which chlorosilanes begin to exchange Cl for F on fluoride powders, which tests only an order. Over 14 cases, the path's highest point over the free reagent in r²SCAN+rVV10 put 16 of 22 like pairs (73%) in the measured order, where the mark was 75% and chance gives 50%. No other reagent or sort of surface was tested. Si(CH₃)₄, which doesn't react, lay above SiCl₄ on 5 of the 5 fluorides that have both values, where the mark was 5 of 6. No single step's measured barrier was found. RPBE has no dispersion term, so can put a state that dispersion binds, as it does a large adsorbed molecule, far too high. The methods' agreement is therefore also counted without it. A search with twice the effort and another seed led DFT to a highest saddle or a product over 0.1 eV lower in 8 of 28 repeated cases (by up to 1.19 eV), and to another sort of outcome in 3. On bare oxides alone, it found a lower one in 4 of 7. "], "members": [{"member": "BBr₃", "note": "F* + BBr₃ → Br* + BFBr₂. The gas is bound as an adduct, by its B to the surface's O. Its starting surface lies 0.2 eV above its lowest form. Its own record lists a doubt.", "r²SCAN+rVV10": -1.14, "HSE06-D3(BJ)": -1.24, "rev-vdW-DF2": -0.92, "RPBE": 0.19, "ωB97M-V": -1.19}, {"member": "HBr", "note": "F* + HBr → Br* + HF. Its starting surface lies 0.2 eV above its lowest form. Its own record lists a doubt.", "r²SCAN+rVV10": -0.64, "HSE06-D3(BJ)": -0.61, "rev-vdW-DF2": -0.45, "RPBE": 0.19, "ωB97M-V": -0.54}, {"member": "SiBr₄", "note": "F* + SiBr₄ → Br* + SiFBr₃. Its starting surface lies 0.2 eV above its lowest form. Its own record lists a doubt.", "r²SCAN+rVV10": -0.66, "HSE06-D3(BJ)": -0.77, "rev-vdW-DF2": -0.55, "RPBE": 0.12, "ωB97M-V": -0.68}], "agreement": {"margin": 0.03, "all methods but RPBE": {"on_each_member's_sign": {"agree": 3, "disagree": 0}, "on_each_pair's_order": {"agree": 2, "disagree": 0, "too_close_to_tell": 1}}, "all methods": {"on_each_member's_sign": {"agree": 0, "disagree": 3}, "on_each_pair's_order": {"agree": 0, "disagree": 1, "too_close_to_tell": 2}}, "HSE06-D3(BJ) against r²SCAN+rVV10": {"on_each_member's_sign": {"agree": 3, "disagree": 0}, "on_each_pair's_order": {"agree": 2, "disagree": 0, "too_close_to_tell": 1}, "mean_difference": -0.06, "mean_absolute_difference_as_percent_of_the_mean_size": 9.8, "mean_absolute_difference_in_changes_between_members_as_percent_of_their_mean_size": 28.0}, "rev-vdW-DF2 against r²SCAN+rVV10": {"on_each_member's_sign": {"agree": 3, "disagree": 0}, "on_each_pair's_order": {"agree": 2, "disagree": 0, "too_close_to_tell": 1}, "mean_difference": 0.173, "mean_absolute_difference_as_percent_of_the_mean_size": 21.3, "mean_absolute_difference_in_changes_between_members_as_percent_of_their_mean_size": 22.0}, "ωB97M-V against r²SCAN+rVV10": {"on_each_member's_sign": {"agree": 3, "disagree": 0}, "on_each_pair's_order": {"agree": 2, "disagree": 0, "too_close_to_tell": 1}, "mean_difference": 0.01, "mean_absolute_difference_as_percent_of_the_mean_size": 7.0, "mean_absolute_difference_in_changes_between_members_as_percent_of_their_mean_size": 30.0}, "RPBE against r²SCAN+rVV10": {"on_each_member's_sign": {"agree": 0, "disagree": 3}, "on_each_pair's_order": {"agree": 0, "disagree": 1, "too_close_to_tell": 2}, "mean_difference": 0.98, "mean_absolute_difference_as_percent_of_the_mean_size": 120.5, "mean_absolute_difference_in_changes_between_members_as_percent_of_their_mean_size": 110.0}}}, {"quantity": "the reaction energy, in eV", "methods_and_checks": ["A model of a step in thermal atomic layer etching. Materials and reagents are varied systematically, so this pair needn't be a known or workable etch. A star marks what is bound to the surface. Each gas is the one written molecule, though some would condense or form dimers, as those of Al and Ga do strongly. Plane-wave PAW DFT on slabs in the DFT code, with no zero-point terms. A learned potential proposed the structures, r²SCAN+rVV10 converged them, and any other method is a single point on those. This sort missed our check against the temperatures at which chlorosilanes begin to exchange Cl for F on fluoride powders, which tests only an order. Over 14 cases, the path's highest point over the free reagent in r²SCAN+rVV10 put 16 of 22 like pairs (73%) in the measured order, where the mark was 75% and chance gives 50%. No other reagent or sort of surface was tested. Si(CH₃)₄, which doesn't react, lay above SiCl₄ on 5 of the 5 fluorides that have both values, where the mark was 5 of 6. No single step's measured barrier was found. RPBE has no dispersion term, so can put a state that dispersion binds, as it does a large adsorbed molecule, far too high. The methods' agreement is therefore also counted without it. A search with twice the effort and another seed led DFT to a highest saddle or a product over 0.1 eV lower in 8 of 28 repeated cases (by up to 1.19 eV), and to another sort of outcome in 3. On bare oxides alone, it found a lower one in 4 of 7. "], "members": [{"member": "BBr₃", "note": "F* + BBr₃ → Br* + BFBr₂. The surfaces before and after are each in the lowest form that was found with the ligand on that atom, and not the path's own. In that form, 1 of the surface's own O has changed site. That state's energy includes this, on which the methods can differ much. Any moves count from a rebuilt surface, 0.21 eV below the prepared one in r²SCAN+rVV10, in which the Al atom has 4 F and 2 O as neighbours. An O and an F have also traded sites about 5 Å from that atom, which gives 0.05 eV of that gain. Its own record lists a doubt.", "r²SCAN+rVV10": -0.42, "rev-vdW-DF2": -0.31, "RPBE": -0.17, "HSE06-D3(BJ)": -0.5, "ωB97M-V": -0.45}, {"member": "HBr", "note": "F* + HBr → Br* + HF. The surfaces before and after are each in the lowest form that was found with the ligand on that atom, and not the path's own. In that form, 1 of the surface's own O has changed site. That state's energy includes this, on which the methods can differ much. Any moves count from a rebuilt surface, 0.21 eV below the prepared one in r²SCAN+rVV10, in which the Al atom has 4 F and 2 O as neighbours. An O and an F have also traded sites about 5 Å from that atom, which gives 0.05 eV of that gain. Its own record lists a doubt.", "r²SCAN+rVV10": 0.27, "rev-vdW-DF2": 0.33, "RPBE": 0.45, "HSE06-D3(BJ)": 0.11, "ωB97M-V": 0.25}, {"member": "SiBr₄", "note": "F* + SiBr₄ → Br* + SiFBr₃. The surfaces before and after are each in the lowest form that was found with the ligand on that atom, and not the path's own. In that form, 1 of the surface's own O has changed site. That state's energy includes this, on which the methods can differ much. Any moves count from a rebuilt surface, 0.21 eV below the prepared one in r²SCAN+rVV10, in which the Al atom has 4 F and 2 O as neighbours. An O and an F have also traded sites about 5 Å from that atom, which gives 0.05 eV of that gain. Its own record lists a doubt.", "r²SCAN+rVV10": -0.27, "rev-vdW-DF2": -0.15, "RPBE": 0.0, "HSE06-D3(BJ)": -0.3, "ωB97M-V": -0.28}], "agreement": {"margin": 0.03, "all methods but RPBE": {"on_each_member's_sign": {"agree": 3, "disagree": 0}, "on_each_pair's_order": {"agree": 3, "disagree": 0}}, "all methods": {"on_each_member's_sign": {"agree": 2, "disagree": 0, "too_close_to_tell": 1}, "on_each_pair's_order": {"agree": 3, "disagree": 0}}, "rev-vdW-DF2 against r²SCAN+rVV10": {"on_each_member's_sign": {"agree": 3, "disagree": 0}, "on_each_pair's_order": {"agree": 3, "disagree": 0}, "mean_difference": 0.0967, "mean_absolute_difference_as_percent_of_the_mean_size": 30.2, "mean_absolute_difference_in_changes_between_members_as_percent_of_their_mean_size": 8.7}, "HSE06-D3(BJ) against r²SCAN+rVV10": {"on_each_member's_sign": {"agree": 3, "disagree": 0}, "on_each_pair's_order": {"agree": 3, "disagree": 0}, "mean_difference": -0.09, "mean_absolute_difference_as_percent_of_the_mean_size": 28.1, "mean_absolute_difference_in_changes_between_members_as_percent_of_their_mean_size": 18.8}, "ωB97M-V against r²SCAN+rVV10": {"on_each_member's_sign": {"agree": 3, "disagree": 0}, "on_each_pair's_order": {"agree": 3, "disagree": 0}, "mean_difference": -0.02, "mean_absolute_difference_as_percent_of_the_mean_size": 6.3, "mean_absolute_difference_in_changes_between_members_as_percent_of_their_mean_size": 2.9}, "RPBE against r²SCAN+rVV10": {"on_each_member's_sign": {"agree": 2, "disagree": 0, "too_close_to_tell": 1}, "on_each_pair's_order": {"agree": 3, "disagree": 0}, "mean_difference": 0.233, "mean_absolute_difference_as_percent_of_the_mean_size": 72.9, "mean_absolute_difference_in_changes_between_members_as_percent_of_their_mean_size": 13.0}}}]}